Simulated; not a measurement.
{"formula": "Ti4MnRh", "space_group": "P4/mmm", "property": "orbital make-up of the electronic states", "method": {"name": "r²SCAN, with Löwdin's projections of the states", "program": "our DFT code", "known_error": "In our tests on 61 crystals, our DFT code and VASP agreed within 0.05 eV on a centre and 1 point on a share nine times in ten, but another choice of orbitals often changes a share by 10 to 60% of itself, and typically moves a centre by 0.1 eV, or by 0.3 for an early metal's d and 0.7 for a metal's p."}, "notes": ["Our DFT code projects the states on free atoms' orbitals, made orthogonal by Löwdin's method, and our own script averages over energy, so counts and shares are approximate.", "A shell's centre is the mean energy of the middle 80% of its filled states, over all its element's atoms, and its marks are the means around their 10% and 90% points. Its count includes its share of the bonds, so a formally empty shell has one too.", "Energies are from the Fermi level, and states are counted down to −12 eV, or −17 for Ti 3d. A shell may have gaps between its marks, so its centre is a mean and needn't be a level. Weight in a distant band can pull a mark far out, and the centre too.", "Densities of states are of both spins, and are converged to about 5%, except beside narrow peaks and in dips. Those at the Fermi level are averaged over about 0.1 eV, so beside a steep edge they take in its tail.", "The rest of the states lies in shells that aren't named, such as most elements' outer s, or in no orbital, as between the atoms. Most metals' empty p shells aren't projected on, so their neighbours' counts and shares take in part of that weight.", "The remaining notes are on the crystal's structure and ground state.", "r²SCAN can give a metal moments that are too large, or that the real one lacks, and can choose the wrong order."], "values": {"filled_shells": {"Ti 3d": {"electrons_per_atom": 2.9, "centre_eV": -1.45, "lower_mark_eV": -3.6, "upper_mark_eV": -0.3}, "Mn 3d": {"electrons_per_atom": 5.9, "centre_eV": -1.85, "lower_mark_eV": -2.9, "upper_mark_eV": -0.4}, "Rh 4d": {"electrons_per_atom": 8.3, "centre_eV": -3.4, "lower_mark_eV": -4.5, "upper_mark_eV": -1.9}}, "states_at_the_fermi_level_per_eV_per_atom": 0.96, "mean_states_per_eV_per_atom_in_ranges_from_the_fermi_level": {"−1.5 to 0 eV": 1.15, "−0.3 to 0 eV": 1.16, "0 to 0.3 eV": 0.87, "0 to 1.5 eV": 1.06}, "shares_at_the_fermi_level_percent": {"Ti 3d": 61, "Mn 3d": 19, "Rh 4d": 5, "the rest": 15}, "states_at_the_fermi_level_per_eV_per_atom_of_its_element": {"Ti 3d": 0.89, "Mn 3d": 1.13, "Rh 4d": 0.27}}, "structure": {"cell": {"a": 3.06, "c": 9.623}, "sites": [["Ti", "2g", 0, 0, 0.337], ["Ti", "2h", 0.5, 0.5, 0.1518], ["Mn", "1a", 0, 0, 0], ["Rh", "1d", 0.5, 0.5, 0.5]], "relaxed_in": "r²SCAN", "starting_structure": "a calculated one from the Open Quantum Materials Database"}, "ground_state": {"method": "r²SCAN", "program": "our DFT code", "energy_above_hull_meV_per_atom": 59, "magnetic_order": "antiferromagnetic"}, "notes_on_the_results": {"notes": ["Within 1.5 eV of the Fermi level the density of states, per eV and atom and averaged over about 0.1 eV, is highest (2.23) at +1.35 eV. Within 1.5 eV of the Fermi level it is lowest (0.61) at +0.75 eV."]}, "run_times": {"this_property": ["Our DFT code, r²SCAN single point with density of states (12 atoms, 432 k-points, 1,764-point k-mesh for the density of states, spin-polarised): 64 s on 16 vCPUs (AMD EPYC)."]}}